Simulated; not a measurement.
{"material": "amorphous SiO₂/largely crystalline HfO₂ with an oxide layer of 50% Hg and 50% Lu", "family": "dipole layers between amorphous silica and largely crystalline hafnia", "design": {"dopant": "Lu", "codopant": "Hg", "share": 50}, "added_cations_1e14_per_cm2": {"Hg": 3.63, "Lu": 3.63}, "method": "Learned potentials made this structure. NEP89 quenched the two films, and PET-MAD relaxed them, and then, with every mass set to 25 u, melted the middle of the stack at 5000 K, held it at 3200 K for 4.5 ps, cooled it to 1400 K in 9 ps and then to 100 K, and relaxed it. r²SCAN at 500 eV (PAW, Γ point, dipole correction) then relaxed it for up to 12 steps, towards 0.12 eV/Å. Atoms tagged 0 stayed where the potentials put them, and those tagged 2 moved as one body. The undoped stacks' and crystalline oxides' values were calculated beforehand in the DFT code, with the same PAW files. A threshold shift is the vacuum step of a blank, which is the same stack with a layer of HfO₂, less this stack's.", "check_against_measurements": "This method missed its check: for six elements, differences between mean shifts were 0.32 V off, where 0.25 was allowed and predicting no change gives 0.44. That supports a large change's direction, and not its size. The other quantities are unchecked. No measured shift was compared for Hg. No measured shift was compared for Lu.", "limits": "There is no silicon channel, gate metal or fixed charge, and the layer was put at the interface by hand. The potentials have no explicit long-range electrostatics. PET-MAD's energies favour large dipoles more than r²SCAN's do, so it probably exaggerates differences between layers. The slab's free faces can set its gap. The melt's height is fixed by an assumed volume for each oxide, which the added thickness mostly repeats.", "note": "This is one small glass. Its step scatters from glass to glass by 0.6 to 1.2 V, depending on the layer, so only the mean of many is a prediction. A state's shares are as the DFT code divides it among the atoms, and another division would give other shares.", "zero_of_the_shifts": "The blank only adds HfO₂ to HfO₂, which should shift nothing, yet its vacuum step lies 0.26 ± 0.05 V from that of the stack with no layer, for an unknown cause. So the zero of these shifts is unsure by about that much, and those from the blank were mostly more negative than the measured ones.", "r2SCAN": {"vacuum_step_hafnia_less_silica_eV": -0.544, "slab_gap_eV": 1.66, "highest_filled_state_shares": {"O": 0.95, "Si": 0.0, "Hf": 0.05, "Hg": 0.0, "Lu": 0.0}, "lowest_empty_state_shares": {"O": 0.5, "Si": 0.01, "Hf": 0.04, "Hg": 0.43, "Lu": 0.02}, "threshold_shift_V": -0.949, "largest_force_left_eV_per_angstrom": 0.795, "dopants": {"Hg": {"effective_coordination_number": 2.13, "oxygen_bond_angstrom": 2.042, "share_of_its_oxygens_on_Si": 0.38, "share_of_its_oxygens_on_Hf": 0.62}, "Lu": {"effective_coordination_number": 5.31, "oxygen_bond_angstrom": 2.209, "share_of_its_oxygens_on_Si": 0.35, "share_of_its_oxygens_on_Hf": 0.76}}, "Si_O_Si_bridges": 42, "oxygens_on_one_Si": 12, "O_O_bonds": 0}, "HSE06_on_that_structure": {"vacuum_step_hafnia_less_silica_eV": -0.559, "slab_gap_eV": 2.743}, "structure_from_the_learned_potentials": {"cell_angstrom": [10.5, 10.5, 29.0], "elements": "O Si Si O O Si Si O O Si O O Si O O O O O Si O O O O O O O O O Si O O Si O O O Si Si O O O Si O O O Si O O Si O O Si Si Si O Si O O O O Si O O Si Si Si O Si Si O O O O Hf Hf O Hf Hf O O O Hf Hf O O O O O O O O O O Hf O O O Hf Hf Hf O O O O O O Hf O Hf O O O O O O O O O Hf Hf Hf O O O Hf O O O Hf O O Hf Hf Hf O O Hf O O Hf O O Hf O Hf O O Hg O O Hg O Hg O Hg O Lu Lu O O Lu Lu O", "tags": "100010111110100100110000101010101110111100001000010111000110101000100110121112112212122212122221121221112221121211222221211111121211212222111122111111111111111111", "positions_angstrom": [[10.172, 0.148, 9.893], [2.773, 7.508, 6.072], [5.548, 6.995, 6.877], [3.584, 1.217, 7.818], [2.416, 1.809, 10.118], [3.217, 6.475, 8.583], [10.243, 4.901, 10.606], [1.803, 2.208, 12.759], [4.149, 10.21, 9.926], [4.603, 9.951, 11.495], [7.55, 2.582, 9.317], [2.497, 7.604, 7.672], [7.84, 0.902, 16.867], [8.548, 8.969, 5.915], [0.393, 4.509, 6.651], [0.551, 10.057, 12.368], [6.854, 7.806, 7.389], [10.115, 5.268, 9.014], [3.743, 1.199, 9.42], [4.546, 8.366, 11.768], [9.142, 8.653, 8.485], [6.147, 5.694, 6.115], [2.276, 0.732, 5.685], [8.913, 0.657, 7.452], [8.786, 4.739, 11.29], [10.33, 0.14, 5.307], [9.07, 1.176, 12.42], [8.212, 4.478, 7.358], [9.787, 0.025, 11.505], [4.796, 1.503, 5.535], [4.543, 5.883, 12.606], [2.027, 4.667, 6.605], [2.875, 6.674, 10.119], [6.733, 7.987, 10.308], [4.992, 2.135, 9.839], [0.05, 9.358, 8.905], [6.027, 3.28, 9.438], [3.737, 0.382, 12.393], [6.234, 10.266, 11.706], [2.255, 0.929, 15.089], [6.69, 4.342, 6.816], [7.545, 0.778, 5.191], [4.416, 7.71, 5.92], [2.776, 3.269, 6.195], [7.259, 9.434, 10.734], [5.593, 3.934, 7.958], [2.401, 5.958, 5.637], [9.656, 5.201, 7.467], [9.346, 6.672, 6.856], [8.689, 9.27, 11.497], [8.824, 0.057, 5.92], [2.031, 2.861, 11.307], [1.613, 7.293, 10.933], [0.927, 8.403, 9.934], [1.202, 10.078, 6.012], [2.55, 5.073, 8.093], [4.798, 6.534, 8.237], [0.436, 6.229, 11.262], [0.683, 3.618, 10.801], [6.364, 1.635, 5.948], [5.787, 4.412, 10.624], [6.475, 1.238, 7.53], [4.747, 4.361, 11.968], [3.366, 1.736, 6.302], [7.773, 1.135, 8.514], [0.888, 9.844, 7.603], [3.876, 7.393, 12.858], [8.456, 7.984, 7.18], [6.737, 3.186, 5.703], [4.14, 7.99, 14.348], [7.463, 10.436, 9.501], [1.851, 8.677, 5.419], [4.693, 3.92, 19.639], [4.565, 2.204, 23.383], [9.227, 1.667, 17.209], [8.007, 3.526, 19.672], [10.175, 0.583, 18.692], [2.814, 1.055, 23.807], [4.288, 0.105, 17.073], [7.877, 4.007, 17.714], [2.812, 10.121, 22.28], [6.318, 10.119, 22.278], [5.241, 4.939, 17.956], [4.565, 3.456, 21.801], [0.164, 9.296, 17.679], [6.317, 8.747, 23.748], [9.815, 8.746, 23.759], [8.076, 8.708, 21.796], [7.954, 0.192, 15.435], [2.813, 6.308, 23.808], [6.282, 7.392, 19.595], [4.565, 0.732, 21.992], [9.812, 4.866, 22.284], [8.064, 5.984, 21.988], [6.316, 1.054, 23.806], [2.833, 7.171, 19.738], [7.887, 8.732, 19.61], [4.564, 7.454, 23.38], [0.574, 0.939, 14.03], [1.057, 8.708, 21.796], [8.067, 3.458, 21.799], [10.342, 9.716, 14.919], [6.33, 9.969, 20.06], [6.257, 2.34, 19.751], [1.064, 0.735, 21.991], [2.811, 4.867, 22.286], [4.563, 5.981, 21.993], [0.846, 3.492, 19.54], [6.455, 4.789, 20.263], [6.316, 3.496, 23.754], [3.685, 10.11, 19.702], [8.067, 0.735, 21.988], [2.259, 7.508, 12.428], [8.241, 7.489, 18.028], [1.064, 3.457, 21.804], [2.81, 8.747, 23.748], [6.315, 6.306, 23.807], [8.067, 2.202, 23.382], [6.315, 4.868, 22.283], [6.366, 6.764, 17.465], [4.566, 8.706, 21.796], [3.98, 2.36, 18.642], [9.61, 9.816, 20.164], [5.199, 0.799, 18.858], [10.265, 2.513, 14.882], [9.527, 5.618, 15.746], [9.772, 4.682, 20.146], [8.066, 7.454, 23.379], [6.776, 8.28, 15.944], [9.81, 3.494, 23.758], [9.502, 3.749, 16.284], [5.046, 9.269, 15.649], [1.061, 7.455, 23.38], [2.726, 4.356, 20.09], [9.812, 6.302, 23.808], [9.815, 10.116, 22.282], [9.814, 1.051, 23.809], [1.062, 5.983, 21.992], [4.435, 8.266, 19.652], [6.397, 5.572, 15.755], [8.076, 10.133, 17.953], [6.045, 3.686, 16.403], [2.814, 3.497, 23.759], [1.064, 2.201, 23.386], [5.474, 0.377, 14.496], [6.458, 1.602, 17.263], [8.001, 6.299, 14.33], [4.794, 8.04, 17.565], [0.518, 3.892, 17.635], [7.686, 6.365, 10.907], [7.532, 3.0, 15.19], [1.401, 8.156, 18.781], [3.256, 3.936, 11.452], [9.844, 8.088, 13.447], [5.318, 3.24, 12.986], [8.975, 8.764, 16.32], [2.821, 1.704, 16.955], [4.268, 2.927, 15.827], [9.598, 2.182, 19.808], [7.308, 1.435, 13.778], [3.857, 1.807, 13.878], [1.389, 1.561, 18.672]]}, "structure_after_r2SCAN": {"cell_angstrom": [10.5, 10.5, 29.0], "elements": "O Si Si O O Si Si O O Si O O Si O O O O O Si O O O O O O O O O Si O O Si O O O Si Si O O O Si O O O Si O O Si O O Si Si Si O Si O O O O Si O O Si Si Si O Si Si O O O O Hf Hf O Hf Hf O O O Hf Hf O O O O O O O O O O Hf O O O Hf Hf Hf O O O O O O Hf O Hf O O O O O O O O O Hf Hf Hf O O O Hf O O O Hf O O Hf Hf Hf O O Hf O O Hf O O Hf O Hf O O Hg O O Hg O Hg O Hg O Lu Lu O O Lu Lu O", "tags": "100010111110100100110000101010101110111100001000010111000110101000100110121112112212122212122221121221112221121211222221211111121211212222111122111111111111111111", "positions_angstrom": [[10.166, 0.139, 9.866], [2.773, 7.508, 6.072], [5.548, 6.995, 6.877], [3.584, 1.217, 7.818], [2.426, 1.78, 10.098], [3.217, 6.475, 8.583], [10.235, 4.878, 10.593], [1.822, 2.203, 12.72], [4.202, 10.184, 9.841], [4.628, 9.893, 11.404], [7.554, 2.582, 9.32], [2.497, 7.604, 7.672], [7.796, 1.199, 16.606], [8.548, 8.969, 5.915], [0.393, 4.509, 6.651], [0.698, 10.135, 12.223], [6.854, 7.806, 7.389], [10.115, 5.268, 9.014], [3.763, 1.183, 9.404], [4.504, 8.301, 11.634], [9.142, 8.653, 8.485], [6.147, 5.694, 6.115], [2.276, 0.732, 5.685], [8.913, 0.657, 7.452], [8.776, 4.7, 11.268], [10.33, 0.14, 5.307], [9.14, 1.156, 12.372], [8.212, 4.478, 7.358], [9.832, -0.033, 11.483], [4.796, 1.503, 5.535], [4.547, 5.862, 12.555], [2.027, 4.667, 6.605], [2.841, 6.638, 10.121], [6.78, 7.975, 10.267], [4.998, 2.133, 9.847], [0.05, 9.358, 8.905], [6.032, 3.27, 9.412], [3.734, 0.314, 12.289], [6.247, 10.193, 11.685], [2.355, 0.74, 14.918], [6.69, 4.342, 6.816], [7.545, 0.778, 5.191], [4.416, 7.71, 5.92], [2.776, 3.269, 6.195], [7.327, 9.406, 10.73], [5.593, 3.934, 7.958], [2.401, 5.958, 5.637], [9.656, 5.201, 7.467], [9.346, 6.672, 6.856], [8.737, 9.223, 11.52], [8.824, 0.057, 5.92], [2.038, 2.846, 11.259], [1.57, 7.264, 10.897], [0.914, 8.377, 9.915], [1.202, 10.078, 6.012], [2.55, 5.073, 8.093], [4.798, 6.534, 8.237], [0.407, 6.205, 11.274], [0.697, 3.611, 10.774], [6.364, 1.635, 5.948], [5.8, 4.429, 10.572], [6.475, 1.238, 7.53], [4.777, 4.36, 11.899], [3.366, 1.736, 6.302], [7.773, 1.135, 8.514], [0.888, 9.844, 7.603], [3.884, 7.368, 12.777], [8.456, 7.984, 7.18], [6.737, 3.186, 5.703], [4.086, 8.033, 14.227], [7.487, 10.452, 9.524], [1.851, 8.677, 5.419], [4.643, 4.158, 19.334], [4.518, 2.515, 23.046], [9.08, 2.079, 17.047], [7.987, 3.92, 19.314], [10.1, 0.967, 18.48], [2.767, 1.367, 23.47], [4.351, 0.276, 16.865], [7.87, 4.464, 17.303], [2.765, 10.433, 21.943], [6.27, 10.431, 21.941], [5.196, 5.111, 17.59], [4.517, 3.768, 21.464], [0.124, 9.777, 17.335], [6.27, 9.058, 23.411], [9.768, 9.057, 23.422], [8.028, 9.02, 21.459], [8.122, 0.484, 15.2], [2.765, 6.619, 23.471], [6.229, 7.675, 19.252], [4.518, 1.044, 21.655], [9.765, 5.177, 21.947], [8.017, 6.296, 21.651], [6.268, 1.366, 23.469], [2.719, 7.523, 19.366], [7.849, 8.996, 19.342], [4.517, 7.766, 23.043], [0.672, 0.839, 13.884], [1.009, 9.02, 21.459], [8.02, 3.77, 21.462], [10.386, 9.435, 14.615], [6.283, 10.221, 19.757], [6.288, 2.646, 19.367], [1.016, 1.047, 21.654], [2.764, 5.179, 21.949], [4.516, 6.293, 21.656], [0.809, 3.865, 19.239], [6.4, 5.106, 19.892], [6.269, 3.808, 23.417], [3.629, 10.397, 19.38], [8.019, 1.047, 21.651], [2.227, 7.458, 12.416], [8.258, 7.743, 17.749], [1.016, 3.768, 21.467], [2.763, 9.059, 23.411], [6.267, 6.618, 23.47], [8.019, 2.514, 23.045], [6.267, 5.18, 21.946], [6.332, 6.958, 17.253], [4.518, 9.018, 21.459], [3.941, 2.58, 18.362], [9.564, 10.1, 19.833], [5.217, 1.07, 18.588], [10.462, 2.439, 14.868], [9.868, 5.629, 14.584], [9.729, 5.055, 19.786], [8.019, 7.766, 23.042], [6.751, 8.461, 15.706], [9.763, 3.806, 23.421], [9.582, 3.877, 15.944], [4.989, 9.378, 15.465], [1.014, 7.767, 23.044], [2.693, 4.674, 19.729], [9.764, 6.614, 23.472], [9.768, 10.428, 21.945], [9.767, 1.363, 23.472], [1.015, 6.294, 21.656], [4.35, 8.554, 19.364], [6.113, 5.796, 15.367], [7.973, 10.45, 17.696], [5.91, 3.85, 16.101], [2.767, 3.808, 23.422], [1.016, 2.513, 23.049], [5.554, 0.481, 14.342], [6.391, 1.897, 16.896], [7.849, 5.911, 14.42], [4.719, 8.163, 17.264], [0.427, 4.255, 17.29], [7.723, 6.34, 10.805], [7.566, 3.258, 14.892], [1.339, 8.575, 18.411], [3.286, 3.888, 11.443], [10.786, 7.535, 13.912], [5.418, 3.232, 12.881], [8.87, 9.083, 16.095], [2.769, 1.786, 16.741], [4.162, 3.049, 15.575], [9.566, 2.56, 19.562], [7.275, 1.58, 13.509], [3.893, 1.797, 13.722], [1.32, 1.923, 18.4]]}, "run_times": ["melt and quench of 2 cells with the learned potential PET-MAD, 64 runs (162 atoms): 2,402 to 5,779 s each on 4 vCPUs (AMD EPYC, Intel Xeon).", "r²SCAN relaxation, 122 runs (162 atoms): 155 to 1,559 s each on 16 vCPUs (AMD EPYC, Intel Xeon).", "HSE06 single point, 3 runs (162 atoms): 502 to 911 s each on 16 vCPUs (AMD EPYC, Intel Xeon)."]}